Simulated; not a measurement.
{"formula": "ZnInGaO4", "space_group": "R3m", "property": "point defect", "of": {"defect": "Ti on Ga's site"}, "method": {"name": "r²SCAN supercell at one k-point, searched from several starting structures in PBEsol, corrected for its size, and set against HSE06's band edges, with the energies of the states that are stable or nearly so from a larger supercell of 175 atoms", "program": "VASP 6.6.1, with our DFT code for the band edges and the permittivity, and pydefect 0.10.1 for the correction", "known_error": "Twenty-nine levels of Ti to Cu, nearly all in tetrahedral semiconductors, were 0.2 eV from measured ones on average, but both in gaps of over 3.5 eV were 0.8 too high; formation energies were 0.5 eV off for Schottky and Frenkel pairs, nearly all in halides, and a like calculation of neutral oxygen vacancies was 0.8 eV off; those tests had no larger supercell. This method failed a later check on 3d metals on a host atom's site, though it would have passed without the cases in Ge. It missed 8 of 35 measured levels, and we allowed at most a fifth. With each missed one put at a band edge, it was off by 19% of the gap on average, and a guess of mid-gap by 23%. That leaves out 10 more, which it hadn't been run for. Of the 19 in hosts other than Ge it missed 1, and was off by 10%, against that guess's 24%."}, "notes": ["Charges from +1 to −1 were calculated, in a supercell of 63 atoms whose images lie 9.9 Å apart. There, at one mean-value k-point, away from Γ, VASP relaxed eleven defect structures with PBEsol, and then, with r²SCAN, the best at each charge that the defect held. A relaxation stops, often at its first step in the second functional, once it is predicted to gain under 4 meV more in the first or 8 meV in the second, and that gain is counted. One that runs out of steps may have up to 50 meV left. The size correction (after Kumagai and Oba) uses a static permittivity of 9.4 to 13.0 by axis.", "The remaining notes are on the crystal's structure and ground state.", "The gap of an oxide of Zn, Cd, In or tetravalent Sn in r²SCAN is often half the real one."], "caution": "Some of these results are doubtful; see the notes after them.", "structure": {"cell": {"a": 3.311, "c": 25.764}, "sites": [["Zn", "3a", 0, 0, 0], ["In", "3a", 0, 0, 0.2157], ["Ga", "3a", 0, 0, 0.4316], ["O", "3a", 0, 0, 0.0977], ["O", "3a", 0, 0, 0.3553], ["O", "3a", 0, 0, 0.5074], ["O", "3a", 0, 0, 0.9235]], "relaxed_in": "r²SCAN", "starting_structure": "a calculated one from the Materials Project"}, "values": {"host_band_gap_eV": 3.01, "stable_charges": [1, 0], "further_charges_may_be_stable": true, "transition_levels": [{"charges": "+1/0", "above_valence_band_eV": 2.98, "below_conduction_band_eV": 0.03, "kind": "shallow donor"}], "formation_energy_with_fermi_level_at_valence_band_top_eV": {"+1": -2.58, "0": 0.4}, "formation_energy_with_fermi_level_in_mid_gap_eV": -1.07, "growth_for_these_energies": {"favours_the_defect": "most", "chemical_potentials_from_elements_at_0_K_eV": {"Ti": -3.92, "Ga": -0.81}, "in_equilibrium_with": ["the phases into which the crystal would decompose, in its place", "solid In₂O₃ from the Materials Project", "solid ZnO from the Materials Project", "solid ZnGa₂O₄ from the Materials Project", "solid InO from Alexandria", "solid Zn₂Ti₃O₈ from the Materials Project"]}}, "ground_state": {"method": "r²SCAN", "program": "our DFT code", "energy_above_hull_meV_per_atom": 22, "magnetic_order": "none"}, "notes_on_the_results": {"notes": ["Aligned by the mean electrostatic potential, HSE06's valence-band top lies 0.96 eV below r²SCAN's, and its conduction-band bottom 0.29 eV above r²SCAN's, whose gap is 1.76 eV with the supercell's settings. Unless it is said below, a deep level stays put while those edges move, so its depth changes by that edge's shift.", "With r²SCAN, VASP also relaxed the states that are stable or nearly so in a larger supercell, of 175 atoms whose images lie 12.8 Å apart, and corrected them likewise. That changed their energies by 0.00 eV at +1. The results include those changes, while the structures and any other state's energy are the first cell's. Counting from the valence-band top, the first cell alone gave (+1/0) shallow, about 0.029 eV from the conduction-band bottom by a hydrogen-like model.", "The level (+1/0) is shallow: no deeper state of its electron was found by a search that began in PBEsol, and a hydrogen-like model with a calculated band mass of 0.23 free-electron masses binds it by roughly 0.029 eV.", "At a charge of +1, it has 5 O at 1.87 to 1.98 Å, where Ga had 5 O at 1.91 to 1.97 Å.", "These energies put the crystal 22 meV per atom above its competing phases of other formulas, which is within the functional's error, so it is taken as level with them, which narrows the chemical potentials' range or fixes them.", "Where Ti has a partly filled d or f shell, its levels are less sure, since r²SCAN misplaces such a shell. At a charge of −1 the extra electrons spread widely from each of the search's usual starting structures that settled in PBEsol, whose conduction band lies too low. So four distorted starting structures were relaxed again at a k-point where that band lies 1.12 eV higher. None gave a settled structure with those electrons localised in the gap. A DX centre isn't ruled out.", "O₂ is taken as no richer than at 1000 K and 1 bar, and all else is at 0 K. With the Fermi level less than 2.58 eV above the valence-band top its energy is below zero, so it would form until it had pushed the Fermi level back.", "Only the nearest neighbours are listed, so longer bonds may be left out. HSE06 often makes so wide a gap too narrow, by a few tenths of an eV or, in the widest, by over 2 eV, so levels may lie further from one edge or both than is given, and one just inside the true gap may be missed. The edges' error also passes into the formation energies of charged states, and of those with a shallow or localised carrier.", "The functionals r²SCAN and HSE06 agree that this defect can turn positive (a donor level), and that it is stable at a charge of +1 and 0. A level counts here however deep it is, and needn't dope the crystal. Further charges may be stable in each. The one level that can be compared is (+1/0): r²SCAN and HSE06 make it shallow by the same hydrogen-like model, and differ by under 1% of the gap. These results aren't independent: the hybrid starts from r²SCAN's structures and spins and tries no other charge, and r²SCAN takes HSE06's band edges. The defect wasn't calculated in DD-RSH-CAM.", "Across a series of dopants on Ga's site in this crystal, r²SCAN and HSE06 agree on the trend of the levels that both give as values. Among 9 dopants, 36 pairs of those levels have the same charges and lie at least 5% of the gap apart in some functional, and both put 36 of these pairs in the same order. That leaves out any level that one of them doesn't settle, on which they may agree less. On whether a dopant can turn positive, negative, both or neither anywhere in the gap, they agree for 14 of the 14 whose stable charges both give. DD-RSH-CAM has too few of those levels to be compared."]}, "run_times": {"this_property": ["Our DFT code, r²SCAN single point (7 atoms, 121 k-points): 4 s on 4 vCPUs (AMD EPYC).", "Our DFT code, HSE06 single point with band energies (7 atoms, 121 k-points, bands at 3 k-points): 31 s on 16 vCPUs (AMD EPYC).", "Our DFT code, r²SCAN single point with band energies (7 atoms, 432 k-points, bands at 4 k-points): 5 s on 4 vCPUs (AMD EPYC).", "Our DFT code, r²SCAN DFPT Γ-point phonons, permittivity and Born charges with their ground state (7 atoms, 256 k-points, further k-points of its own for the field's response): 15 s on 16 vCPUs (AMD EPYC).", "pydefect, finite-size charge corrections, 14 runs: 1 to 3 s each on 4 vCPUs (AMD EPYC), summing to 31 s.", "Its runs, timed or not, include those on the perfect crystal, and any on an element, but not those behind its hull of competing phases."]}}